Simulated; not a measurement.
{"material": "amorphous Co₅₅B₂₂Al₁₈Sc₅", "nominal_atomic_percent": {"Al": 18.0, "B": 22.0, "Co": 55.0, "Sc": 5.0}, "how_its_cells_were_made": "The learned potential PET-OMat-S 1.0 cooled 4 melts of about 100 atoms (starting temperature 2500 to 2700 K) at 69 to 73 K/ps, with its pressure corrected to DFT's, to 45% of their starting temperature, and then to 300 K in a few ps. VASP, in r²SCAN at one k-point, with collinear spin from a ferromagnetic start, then relaxed each glass's atoms and volume at 0 K. So fast a quench leaves more disorder than a real glass has, and the composition may really crystallise or unmix.", "cell": "Number 3 of 4. One cell's values scatter about the glass's.", "atoms_in_the_cell": {"Al": 18, "B": 22, "Co": 55, "Sc": 5}, "structure": {"method": "A learned potential's quench, relaxed in r²SCAN by VASP.", "cubic_cell_side_angstrom": 10.183, "positions_angstrom": {"Al": [[9.78, 0.1, 8.12], [4.23, 4.64, 6.48], [5.55, 7.8, 8.56], [5.6, 0.25, 7.91], [2.06, 5.9, 5.93], [6.3, 7.29, 2.15], [7.61, 6.37, 4.66], [9.45, 5.93, 10.09], [3.05, 6.2, 8.58], [8.81, 8.47, 6.17], [2.76, 3.79, 4.35], [9.59, 10.08, 2.37], [3.39, 7.47, 2.64], [7.71, 2.36, 4.79], [2.21, 5.89, 0.98], [1.66, 8.47, 7.06], [10.18, 4.25, 4.17], [5.01, 8.18, 4.62]], "B": [[0.0, 5.27, 6.61], [4.52, 3.13, 1.22], [4.84, 8.95, 1.85], [8.46, 4.07, 1.66], [8.61, 7.85, 1.33], [3.13, 1.78, 3.04], [0.99, 9.32, 0.91], [2.7, 2.43, 6.46], [0.76, 7.63, 3.72], [9.91, 6.28, 3.28], [5.7, 6.32, 6.14], [5.41, 2.37, 5.03], [4.86, 3.68, 8.49], [3.88, 0.5, 9.83], [5.81, 5.13, 3.42], [9.67, 0.35, 5.93], [9.06, 2.14, 8.63], [7.12, 8.98, 4.65], [5.1, 1.22, 3.58], [2.35, 9.89, 4.97], [1.27, 4.76, 7.81], [0.75, 2.77, 0.88]], "Co": [[5.9, 0.41, 5.26], [10.05, 6.68, 5.28], [9.57, 4.12, 8.11], [9.7, 0.98, 0.24], [1.63, 1.13, 1.62], [5.22, 2.11, 9.65], [8.44, 0.25, 4.37], [0.47, 9.22, 4.9], [2.54, 7.92, 4.78], [1.46, 0.71, 6.55], [1.1, 3.53, 6.25], [2.86, 3.63, 8.02], [4.25, 5.84, 4.47], [1.6, 9.19, 2.84], [1.63, 0.06, 9.41], [5.47, 5.52, 8.17], [4.8, 2.35, 6.9], [1.78, 5.85, 3.4], [0.92, 2.21, 8.54], [6.47, 8.22, 6.38], [4.03, 7.22, 6.68], [8.59, 4.36, 5.84], [5.59, 9.61, 0.13], [3.75, 9.85, 3.44], [7.67, 9.02, 8.56], [7.82, 9.61, 0.81], [4.43, 7.21, 0.43], [4.42, 1.16, 1.63], [3.56, 8.95, 8.7], [3.54, 1.49, 4.97], [6.28, 9.71, 2.93], [2.47, 3.47, 1.95], [4.89, 3.23, 3.26], [0.52, 6.56, 8.07], [3.21, 1.15, 8.05], [9.63, 8.56, 9.84], [7.52, 4.19, 3.33], [3.11, 9.31, 0.95], [1.71, 7.81, 9.77], [3.91, 4.43, 10.08], [1.27, 4.3, 9.77], [8.71, 8.13, 3.46], [7.53, 1.11, 9.36], [0.2, 4.69, 1.82], [9.15, 3.28, 0.06], [4.21, 5.22, 2.17], [7.74, 0.38, 6.75], [9.46, 2.42, 2.39], [0.36, 7.4, 1.71], [8.33, 6.05, 2.09], [2.8, 2.29, 10.1], [9.39, 2.15, 6.59], [7.28, 7.29, 10.13], [6.21, 4.38, 5.32], [3.84, 9.63, 6.33]], "Sc": [[7.93, 6.22, 7.65], [0.88, 1.57, 4.2], [6.43, 4.8, 0.37], [7.08, 3.14, 7.68], [7.01, 1.88, 1.78]]}}, "density": {"method": "The volume that VASP's r²SCAN gave after the learned potential's quench.", "known_error": "Against 31 measured amorphous metals it was 3% high on average, and its root-mean-square error in a change was 9%.", "g_per_cm3": 6.59}}